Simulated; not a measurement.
{"material": "amorphous Hf₅₈Si₂₄La₁₈ oxide", "nominal_atomic_percent": {"Hf": 19.93, "La": 6.19, "O": 65.64, "Si": 8.25}, "how_its_cells_were_made": "The learned potential PET-MAD-S 1.6 cooled 6 melts of about 99 atoms (starting temperature 4200 to 4500 K) at 93 to 99 K/ps, with its pressure corrected to DFT's, to 45% of their starting temperature, and then to 300 K in a few ps. VASP, in r²SCAN+rVV10 without spin, then relaxed each glass's atoms and volume at 0 K. Springs kept the hot anions from pairing. So fast a quench leaves more disorder than a real glass has, and the composition may really crystallise or unmix.", "cell": "Number 4 of 6. One cell's values scatter about the glass's.", "atoms_in_the_cell": {"Hf": 20, "La": 6, "O": 65, "Si": 8}, "structure": {"method": "A learned potential's quench, last relaxed in r²SCAN+rVV10 by our DFT code.", "cubic_cell_side_angstrom": 11.026, "positions_angstrom": {"Hf": [[0.28, 10.02, 9.49], [1.37, 9.97, 3.66], [6.77, 3.43, 5.85], [3.78, 4.41, 4.64], [0.42, 3.14, 8.56], [3.73, 9.78, 0.29], [8.31, 8.37, 8.05], [7.96, 8.82, 4.24], [1.01, 8.16, 1.16], [0.04, 6.47, 4.02], [2.93, 2.28, 10.54], [8.34, 5.16, 9.03], [6.29, 6.63, 5.83], [4.17, 5.97, 0.51], [2.46, 0.73, 7.71], [6.35, 4.56, 2.48], [9.22, 9.55, 0.99], [0.73, 3.64, 5.25], [6.71, 7.8, 0.1], [9.31, 2.98, 3.09]], "La": [[3.62, 7.49, 3.54], [9.56, 2.04, 10.87], [5.78, 0.28, 9.0], [1.36, 4.34, 1.63], [6.51, 0.83, 2.53], [3.67, 4.67, 8.05]], "O": [[10.4, 3.3, 1.5], [4.6, 2.5, 3.58], [1.23, 7.94, 3.35], [2.52, 2.68, 8.45], [3.36, 4.35, 10.77], [7.8, 9.79, 2.49], [7.62, 10.69, 5.04], [4.79, 8.04, 0.91], [10.95, 5.56, 5.88], [6.21, 5.89, 0.95], [2.17, 3.08, 3.74], [1.65, 9.88, 7.77], [10.69, 4.46, 3.72], [9.13, 5.39, 10.88], [2.71, 9.36, 2.0], [5.78, 7.68, 7.5], [0.82, 7.58, 6.91], [2.45, 4.15, 6.14], [4.34, 5.2, 2.57], [9.65, 6.49, 8.02], [3.1, 0.36, 9.88], [6.18, 4.99, 4.49], [8.35, 7.47, 1.31], [8.38, 4.98, 2.36], [7.62, 9.49, 10.68], [7.41, 2.91, 3.91], [6.15, 3.09, 1.11], [4.9, 3.57, 6.28], [11.02, 9.75, 2.11], [3.22, 7.83, 7.72], [2.39, 6.61, 1.15], [7.28, 1.75, 10.22], [6.21, 7.82, 4.18], [7.97, 7.89, 6.16], [10.0, 9.22, 8.32], [10.07, 10.89, 10.82], [5.08, 0.05, 0.84], [10.87, 10.42, 4.82], [7.13, 1.67, 6.77], [1.26, 1.22, 6.09], [2.87, 2.11, 1.51], [0.48, 1.0, 8.87], [4.27, 6.24, 5.56], [6.65, 4.3, 9.7], [8.61, 1.45, 1.98], [4.27, 0.39, 7.3], [4.87, 2.47, 9.8], [2.08, 5.63, 3.97], [10.7, 6.34, 1.83], [1.85, 9.12, 10.57], [7.53, 10.26, 7.66], [1.04, 3.03, 10.59], [10.48, 8.36, 10.93], [4.88, 9.09, 9.56], [0.99, 5.2, 8.3], [9.51, 7.65, 3.99], [2.7, 0.47, 3.6], [2.47, 9.03, 5.34], [10.7, 3.11, 6.77], [7.47, 7.07, 9.42], [10.48, 1.97, 4.42], [4.49, 6.54, 9.55], [9.53, 3.57, 9.03], [9.54, 0.65, 6.61], [7.31, 5.04, 6.94]], "Si": [[0.1, 6.2, 7.37], [3.14, 1.92, 3.11], [2.07, 8.6, 6.86], [7.96, 0.3, 6.49], [6.26, 2.96, 10.5], [4.59, 7.85, 8.56], [10.78, 0.81, 5.58], [9.15, 6.02, 1.31]]}}, "density": {"method": "The volume that VASP's r²SCAN+rVV10 gave after the learned potential's quench.", "known_error": "It was 4% from the measured density (root mean square) in 45 oxide glasses and dense films.", "g_per_cm3": 7.02}, "thermal_conductivity": {"method": "Calculated by the harmonic theory of Allen and Feldman, in r²SCAN+rVV10 without spin, by our plane-wave PAW DFT code. That relaxed the cell's atoms again at its volume, to 0.003 eV/Å, and found its force constants by perturbation theory, at 500 eV and Γ. They were interpolated to 4×4×4 wavevectors, with the long-ranged forces of the Born charges. A mode's diffusivity sums its couplings to the others by the heat flux, and we gave that sum's delta function a Gaussian's standard deviation of 1.2 meV, which is four spacings of the lower half of the modes. The modes have Bose–Einstein statistics, and the structure is frozen at every temperature. Anharmonicity, the long free paths of sound waves, any electrons' heat and a film's interfaces are left out.", "known_error": "It usually reads low, and it failed its check on films. For about 55 bulk oxide glasses at room temperature, it gave a median 0.8 of the measured value, and 0.65 to 1.1 for eight in ten. About a quarter of those were measured as diffusivities, which we multiplied by our own heat capacities. For 19 oxide and nitride films the median was 0.8 too, but that range was 0.5 to 1.6, and it predicted the changes between one laboratory's films no better than assuming none. In–Zn and In–Ga–Zn oxides read 0.45 to 0.75, and no oxide of Hf or Zr could be checked. Other temperatures are nearly unchecked, and the cold values can be much lower still, as Si₃N₄'s was at 100 K.", "cautions": ["Some of these results are doubtful; see the notes after them."], "at_300_k_w_per_m_k": 0.698, "along_x_y_and_z_at_300_k_w_per_m_k": [0.683, 0.676, 0.736], "by_temperature_w_per_m_k": {"100 K": 0.376, "150 K": 0.499, "200 K": 0.588, "250 K": 0.652, "300 K": 0.698, "400 K": 0.757, "500 K": 0.791, "600 K": 0.811}, "notes_on_the_results": {"cautions": ["In this cell, halving or doubling the Gaussian changes the value at 100 K by 17%."]}}, "dielectric_response": {"method": "Perturbation theory in r²SCAN+rVV10 by our DFT code, on a shifted 2×2×2 mesh, with the ions' part from the harmonic modes at Γ. One soft mode can dominate that part in a cell.", "known_error": "These weren't themselves checked against measurements. In 356 oxide cells both constants were a median 2% above those of a method in VASP, whose static constant erred by about 25% against measured oxides. That one was 1.6 to 1.8 times too high for five of nine films with much La or Zr, and only 0.4 to 0.6 of the four highest measured constants, those of Nb₂O₅, SrTa₂O₆, LaLuO₃ and a bismuth borate.", "electronic_dielectric_constant": 3.73, "static_dielectric_constant": 15.6, "mean_born_charges_e": {"Hf": 4.81, "La": 4.16, "O": -2.3, "Si": 3.58}}, "run_times": ["r²SCAN+rVV10 relaxation, perturbation theory with a field and Allen–Feldman sums in our DFT code (99 atoms): 844 s on 16 vCPUs (AMD EPYC)."]}